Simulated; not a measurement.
{"formula": "NpFe4P12", "space_group": "Im-3", "property": "Mössbauer parameters", "of": {"nucleus": "237Np"}, "method": {"name": "r²SCAN", "program": "dft", "known_error": "In our tests its isomer shifts missed 6 measured ones by 6 mm/s on average, of a range of 92."}, "notes": ["The parameters are for atoms at rest. They are calculated with harder PAW data than usual. Velocities are for the γ ray of 59.54 keV.", "The isomer shift is against NpAl₂, from the density at the nucleus by a straight line that is fitted to the measured shifts of 6 sites. So few sites, of which only one is in a metal, make the known error itself unsure. The one of Np(VI) was missed by 16 mm/s when it was left out of the fit.", "The remaining notes are on the crystal's structure and ground state.", "A partly filled 5f shell has several states in r²SCAN, and a calculation can end in one that is up to 0.1 eV per atom above the lowest, with another gap and another ranking of the magnetic orders.", "The ground state's moments on neptunium are the spins alone, without the orbital moments that spin–orbit coupling brings. The real moments on neptunium, and their order, may be quite different, or they may vanish.", "r²SCAN can choose the wrong magnetic order, or give one to a crystal that really has none."], "caution": "The crystal's structure or ground state is in some doubt; see the notes after the results.", "values": {"sites": {"Np": {"isomer_shift_mm_per_s": 13, "quadrupole_coupling_mm_per_s": 0}}}, "structure": {"cell": {"a": 7.743}, "sites": [["Np", "2a", 0, 0, 0], ["Fe", "8c", 0.25, 0.25, 0.25], ["P", "24g", 0, 0.151, 0.35]], "relaxed_in": "r²SCAN", "starting_structure": "a calculated one from the Materials Project"}, "ground_state": {"method": "r²SCAN", "program": "dft", "energy_above_hull_meV_per_atom": 0, "magnetic_order": "ferromagnetic"}, "notes_on_the_results": {"notes": ["No hyperfine field is given, since at Np it usually comes mostly from the 5f electrons' orbital moment, which needs spin–orbit coupling.", "The remaining notes are on the crystal's structure and ground state.", "In r²SCAN, a gap as narrow as this crystal's is often half the real one, or less."]}, "run_times": {"this_property": ["r²SCAN single point with electric field gradients (17 atoms, 6×6×6 k-mesh, spin-polarised, 800 eV cutoff): 3.2 min on 4 vCPUs (Intel Xeon)."]}}